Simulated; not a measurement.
{"formula": "Cs2ZnGe3Te8", "space_group": "P2_12_12_1", "property": "a calculation that gave no result", "of": "the gap in a hybrid made for molecules, with unscreened exchange at long range", "method": {"name": "a long-range corrected hybrid, starting from the crystal as relaxed in r²SCAN+rVV10", "program": "The DFT code and perhaps", "settings": {"hybrid": "CAM-B3LYP"}, "in_general": "CAM-B3LYP (Yanai et al., 2004) and LC-ωPBE (Vydrov and Scuseria, 2006) lack a crystal's screening. Spin–orbit coupling and zero-point motion are left out. Allowing for those, in our tests CAM-B3LYP's gaps were 1 to 3 eV too wide in semiconductors and main-group oxides, and LC-ωPBE's 4 to 5, reaching 5 and 7 with partly filled d shells. CAM-B3LYP was within about 1 eV in alkali halides and alkaline-earth fluorides. The DFT code gives the levels and the moments. Our own scripts find the band edges, taking levels between the k-mesh's points from a like hybrid of shorter range."}, "notes": ["Its times may leave out other runs that it had begun."], "structure": {"cell": {"a": 8.167, "b": 13.139, "c": 18.851}, "sites": [["Cs", "4a", 0.2468, 0.1125, 0.4496], ["Cs", "4a", 0.2441, 0.8185, 0.3498], ["Zn", "4a", 0.0108, 0.0013, 0.1546], ["Ge", "4a", 0.0025, 0.5132, 0.8475], ["Ge", "4a", 0.2345, 0.5695, 0.5183], ["Ge", "4a", 0.2429, 0.5585, 0.1755], ["Te", "4a", 0.0082, 0.8827, 0.5462], ["Te", "4a", 0.0128, 0.8873, 0.7615], ["Te", "4a", 0.021, 0.1212, 0.2679], ["Te", "4a", 0.0307, 0.1238, 0.0428], ["Te", "4a", 0.238, 0.3732, 0.5445], ["Te", "4a", 0.2403, 0.3745, 0.3427], ["Te", "4a", 0.2454, 0.1335, 0.6527], ["Te", "4a", 0.2489, 0.3625, 0.1494]], "relaxed_in": "r²SCAN+rVV10", "starting_structure": "a measured one from the Crystallography Open Database"}, "notes_on_the_results": {"notes": ["The run of CAM-B3LYP didn't finish."]}, "run_times": {"this_calculation": ["CAM-B3LYP single point (56 atoms, 4 k-points): 16 min on 32 vCPUs (AMD EPYC).", "The DFT code, double-range-separated hybrid single point with band energies, unfinished (56 atoms, 4 k-points, bands at 3 k-points): 19 h on 32 vCPUs (AMD EPYC).", "Together these used 608 vCPU-hours."]}}